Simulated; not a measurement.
{"formula": "Sc4Ni2IrCu", "space_group": "R-3m", "property": "plasma frequency and Fermi velocity", "method": {"name": "r²SCAN", "program": "The DFT code and BoltzTraP2 26.3.1", "known_error": "In our tests on 28 metals, its plasma frequencies missed the measured ones by 13% in the median and were mostly too high, most of all in the magnets Fe and FeSn, at 1.7 and 2.6 times the measured."}, "notes": ["BoltzTraP2 interpolated the bands from 396 irreducible k-points. The sums over the Fermi surface are at 300 K, without spin–orbit coupling. The plasma frequency is Drude's, unscreened. All electrons are taken to have one mean free path λ, which isn't calculated. Correlations that make electrons heavier are left out."], "structure": {"cell": {"a": 4.504, "c": 22.176}, "sites": [["Sc", "6c", 0, 0, 0.1241], ["Sc", "6c", 0, 0, 0.3747], ["Ni", "6c", 0, 0, 0.2516], ["Ir", "3a", 0, 0, 0], ["Cu", "3b", 0, 0, 0.5]], "relaxed_in": "r²SCAN", "starting_structure": "a calculated one from the Alexandria database"}, "values": {"plasma_frequency_eV": 4.76, "rms_fermi_velocity_1e5_m_per_s": 5.09, "resistivity_times_mean_free_path_1e-16_ohm_m2": 11.6, "lowest_plasma_frequency_eV": 4.72, "highest_plasma_frequency_eV": 4.78, "resistivity_times_mean_free_path_along_best_axis_1e-16_ohm_m2": 11.5, "resistivity_times_mean_free_path_along_worst_axis_1e-16_ohm_m2": 11.9}, "ground_state": {"method": "r²SCAN", "program": "dft", "energy_above_hull_meV_per_atom": 2, "magnetic_order": "none"}, "notes_on_the_results": {"notes": ["The plasma frequency is 4.78 eV in the ab plane and 4.72 along c, with a root mean square of 4.76. On their own k-mesh, these sums have 0.54 states per eV and atom at the Fermi level.", "The resistivity times λ is 11.5 × 10⁻¹⁶ Ω m² in the ab plane and 11.9 along c, with a harmonic mean of 11.6."]}, "run_times": {"this_property": ["r²SCAN single point with band energies, 2 runs (8 atoms, 392 k-points): 16 s (bands at 58 k-points) and 18 s (bands at 169 k-points) on 4 vCPUs (AMD EPYC).", "r²SCAN single point with band energies, 3 runs (8 atoms, 392 k-points): from 11 s (bands at 320 k-points) to 16 s (bands at 396 k-points) on 16 vCPUs (AMD EPYC), summing to 42 s.", "BoltzTraP2, band interpolation and Boltzmann transport, 3 runs (8 atoms, 4 bands): from 5 s (58 irreducible k-points) to 8 s (396 irreducible k-points) on 4 vCPUs (AMD EPYC), summing to 18 s.", "Together these used 15 vCPU-minutes."]}}